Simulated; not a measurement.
{"formula": "SrTa2S6", "space_group": "C2/m", "property": "effective masses", "method": {"name": "r²SCAN+rVV10 without spin–orbit coupling or phonons, as the bare bands' conductivity masses, averaged over each edge's carriers at 300 K", "program": "The DFT code and BoltzTraP2 26.3.1", "known_error": "In our tests against HSE06 with spin–orbit coupling, r²SCAN's mean masses were 8% off for the electrons of 12 semiconductors and 13% off for the holes of nine, which were mostly too light."}, "notes": ["A carrier's mass is the harmonic mean over directions.", "The distance to the next band is the least at one k-point, among the states within 0.1 eV of the edge.", "Coordinates of k are in the reciprocal axes of the conventional cell.", "The remaining notes are on the crystal's structure and ground state.", "The gap in r²SCAN+rVV10 is typically 20 to 30% too narrow, by our tests."], "structure": {"cell": {"a": 11.876, "b": 4.669, "c": 9.033, "beta": 114.69}, "sites": [["Sr", "2a", 0, 0, 0], ["Ta", "4i", 0.1775, 0, 0.6224], ["S", "4i", 0.0078, 0, 0.68], ["S", "4i", 0.3066, 0, 0.4485], ["S", "4i", 0.3261, 0, 0.8805]], "relaxed_in": "r²SCAN+rVV10", "starting_structure": "a calculated one from the Alexandria database"}, "values": {"electron_mass_mₑ": 1.0, "electron_masses_by_direction_mₑ": {"along b": 0.47, "at 5° from the normal to the bc plane": 1.3, "at 5° from c": 9.4}, "electron_density_of_states_mass_mₑ": 1.8, "effective_density_of_conduction_states_at_300_K_per_cm3": 6e+19, "conduction_bottom_at": "zone-boundary point k = (1, 0, 0)", "distance_to_the_next_conduction_band_eV": 0.52, "hole_mass_mₑ": 0.78, "hole_masses_by_direction_mₑ": {"at 18° from the normal to the bc plane": 0.65, "at 18° from c": 0.84, "along b": 0.89}, "hole_density_of_states_mass_mₑ": 0.72, "effective_density_of_valence_states_at_300_K_per_cm3": 1.5e+19, "valence_top_at": "Γ", "distance_to_the_next_valence_band_eV": 0.58}, "ground_state": {"method": "r²SCAN+rVV10", "program": "dft", "energy_above_hull_meV_per_atom": 101, "magnetic_order": "none"}, "run_times": {"this_property": ["r²SCAN+rVV10 single point with band energies, 5 runs (9 atoms, 50 k-points): from 7 s (bands at 69 k-points) to 10 s (bands at 320 k-points) on 16 vCPUs (AMD EPYC), summing to 44 s.", "r²SCAN+rVV10 single point with band energies (9 atoms, 50 k-points, bands at 38 k-points): 11 s on 4 vCPUs (AMD EPYC).", "BoltzTraP2, band interpolation and Boltzmann transport (9 atoms, 4 bands, 626 irreducible k-points): 35 s on 4 vCPUs (AMD EPYC).", "Together these used 15 vCPU-minutes."]}}